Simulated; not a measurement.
{"material": "amorphous HfMgO₃ on monolayer WSe₂", "family": "amorphous insulators on monolayer channels", "design": {"channel": "WSe2", "host": "Hf", "guest": "Mg", "share": 0.5, "nitrogen": 0}, "what": "one periodic stack of amorphous HfMgO₃ and monolayer WSe₂, with two interfaces", "formula": "Hf26Mg26W12H8O82Se24", "method": "A stack is periodic, with one perfect trigonal prismatic sheet of 12 formula units between the two faces of a film of the insulator. The film was melted and quenched alone by the learned potential PET-MAD, with every mass set to 25 u, and four hydrogens on each face, which extra anions balance (two H₂O in an oxide). Restraints kept it within 21 Å, the anions apart, and each hydrogen on an anion near its face. That potential, with D3's dispersion, laid the sheet on the film and set the stack's height. Then r²SCAN+rVV10 relaxed its atoms for up to about eight steps at Γ, and r²SCAN at one other k-point lined up the sheet and the film's middle by the potentials at their atoms. The insulator's edges are medians over 6 cells of the glass alone, which PET-MAD quenched and r²SCAN relaxed. They are from PBE0 with 1/ε∞ of exact exchange, in one snapshot of PET-MAD's zero-point and 300 K vibrations. The sheet is cut from the 2H crystal, as r²SCAN+rVV10 relaxes that. Its edges are the free sheet's in HSE06, each moved as spin–orbit coupling moves r²SCAN's. The code is our DFT code, but for the crystal, the spin–orbit shifts and the glass's ε∞, which are VASP's.", "check_against_measurements": {"summary": "This method failed its check, against 20 barriers for holes by photoemission on MoS₂ and WS₂ of one or more layers. A change of insulator was 1.31 eV off (root mean square), where 0.5 was allowed and predicting no change gives 1.28. The values were 1.0 eV off, and the worst, one each of TiO₂ and ZnO, 2.5 eV. Three changes of channel on silica were 0.95 eV off, against 0.57. Six conduction edges by internal photoemission were from 0.4 eV too low to 1.4 eV too high. These figures are from before hydrogen was tethered to the anions in the melt. The channel's gap, which the barrier for electrons subtracts, is unchecked, as are the density, the permittivity and the bonds.", "properties": {}}, "caveats": ["The barriers rest on the dipoles of the film's faces, which the potential and the assumed amount of hydrogen set, and the standard errors leave that out. The potential feels no long-range field, and nothing keeps a film unpolarised. So a stack's barriers are for the film's middle, between faces whose own can differ by 2 eV. An insulator that is grown on a sheet may meet it quite differently, and its screening of the sheet's gap isn't included.", "A stack has a gap if r²SCAN gives it over 0.3 eV at its one k-point. The others are averaged in, and the mean is unsound if they are the majority.", "By our own rule, a cell is partly crystallised if its cations' strongest Bragg peak is over half a perfect crystal's. Glassy ones have 0.15 to 0.4 of it, and some lie between.", "The hybrid's gaps of these glasses can miss those of real films by about 2 eV either way. Silica's is 9.9 eV against a measured 8.9 (Afanas'ev and Stesmans, 2000).", "The quick quench leaves defects in some films, such as molecules of water, or silicon with under four anions."], "this_stack": {"electron_barrier_ev": 2.238, "hole_barrier_ev": 2.165, "r2scan_gap_at_one_k_point_ev": 2.208}, "mean_of_all_stacks": {"electron_barrier_ev": 2.157, "hole_barrier_ev": 2.246, "percent_with_a_gap": 100.0}, "partly_crystallised": false, "strongest_bragg_peak_of_the_cations": 0.235, "closest_pair_across_without_hydrogen": {"atoms": "Se–O", "angstrom": 3.03}, "hydrogens_on_no_anion": 0, "oxygens_with_two_or_more_hydrogens": 1, "quench_ps": 13.8, "structure_from_learned_potential": {"lattice_angstrom": [[11.424, 0.0, 0.0], [-5.712, 9.894, 0.0], [0.0, 0.0, 23.165]], "sites_fractional": [["W", 0.1556, 0.6274, 0.066], ["Se", 0.8225, 0.2955, 0.9942], ["Se", 0.8244, 0.2954, 0.1386], ["W", 0.3251, 0.9626, 0.0658], ["Se", 0.9897, 0.6273, 0.994], ["Se", 0.9897, 0.6288, 0.1381], ["W", 0.1585, 0.1307, 0.0653], ["Se", 0.8234, 0.7948, 0.9937], ["Se", 0.8227, 0.7944, 0.1368], ["W", 0.322, 0.4602, 0.0661], ["Se", 0.9899, 0.1302, 0.9936], ["Se", 0.9906, 0.1309, 0.1363], ["W", 0.4917, 0.7962, 0.0662], ["Se", 0.1571, 0.4625, 0.9937], ["Se", 0.1564, 0.4619, 0.138], ["W", 0.4882, 0.2932, 0.0672], ["Se", 0.1588, 0.962, 0.9947], ["Se", 0.155, 0.9611, 0.1365], ["W", 0.6572, 0.6281, 0.0659], ["Se", 0.3252, 0.2956, 0.9939], ["Se", 0.322, 0.2947, 0.1385], ["W", 0.8234, 0.9617, 0.0657], ["Se", 0.4886, 0.6276, 0.9951], ["Se", 0.4903, 0.6277, 0.1376], ["W", 0.6572, 0.1291, 0.0669], ["Se", 0.3244, 0.7953, 0.9944], ["Se", 0.3236, 0.7941, 0.1367], ["W", 0.8252, 0.4612, 0.0669], ["Se", 0.4909, 0.129, 0.9946], ["Se", 0.4898, 0.1275, 0.1391], ["W", 0.9891, 0.7936, 0.0655], ["Se", 0.6574, 0.4576, 0.9966], ["Se", 0.6573, 0.4621, 0.1379], ["W", 0.99, 0.2976, 0.0654], ["Se", 0.6572, 0.9635, 0.9951], ["Se", 0.6583, 0.9618, 0.1383], ["O", 0.4485, 0.8597, 0.5496], ["Mg", 0.492, 0.6268, 0.8649], ["O", 0.01, 0.394, 0.508], ["O", 0.3273, 0.3606, 0.3319], ["Mg", 0.9312, 0.6692, 0.3931], ["Mg", 0.7001, 0.4137, 0.4653], ["O", 0.0308, 0.6329, 0.4622], ["O", 0.0068, 0.1316, 0.4424], ["O", 0.8648, 0.3055, 0.6708], ["O", 0.7961, 0.781, 0.6945], ["O", 0.6822, 0.0612, 0.4874], ["O", 0.4932, 0.3641, 0.5888], ["Mg", 0.9799, 0.9601, 0.4787], ["O", 0.9291, 0.1933, 0.5771], ["O", 0.6765, 0.9227, 0.613], ["O", 0.5211, 0.8097, 0.8742], ["O", 0.1706, 0.8243, 0.6629], ["O", 0.6663, 0.0205, 0.7448], ["Hf", 0.0379, 0.1197, 0.6186], ["Mg", 0.6274, 0.621, 0.7225], ["O", 0.9775, 0.776, 0.313], ["O", 0.7772, 0.8966, 0.4703], ["O", 0.0394, 0.5369, 0.6101], ["Hf", 0.8235, 0.8136, 0.3106], ["Mg", 0.7814, 0.8205, 0.614], ["Mg", 0.3854, 0.2284, 0.3038], ["Hf", 0.4962, 0.8718, 0.4605], ["Hf", 0.2538, 0.7077, 0.327], ["O", 0.3387, 0.3458, 0.7829], ["Hf", 0.1118, 0.9062, 0.8343], ["O", 0.8141, 0.4532, 0.2724], ["Mg", 0.8907, 0.9558, 0.7356], ["O", 0.0645, 0.001, 0.6849], ["Mg", 0.5549, 0.1228, 0.521], ["Hf", 0.9184, 0.0686, 0.8532], ["O", 0.2029, 0.2229, 0.5699], ["O", 0.0608, 0.8743, 0.4308], ["O", 0.6745, 0.4881, 0.7604], ["Hf", 0.3233, 0.7701, 0.8365], ["O", 0.9265, 0.9685, 0.2479], ["O", 0.3981, 0.0958, 0.5743], ["O", 0.3301, 0.723, 0.6385], ["Hf", 0.1894, 0.2606, 0.3955], ["Mg", 0.0008, 0.6443, 0.5503], ["Mg", 0.3457, 0.5513, 0.4457], ["O", 0.674, 0.1906, 0.5946], ["O", 0.1666, 0.7798, 0.8677], ["Mg", 0.6182, 0.8667, 0.7952], ["O", 0.503, 0.7032, 0.4942], ["Mg", 0.785, 0.0148, 0.5425], ["O", 0.8143, 0.4572, 0.3992], ["Hf", 0.795, 0.4151, 0.7218], ["Hf", 0.4739, 0.5487, 0.311], ["Hf", 0.1541, 0.6292, 0.6825], ["O", 0.506, 0.6025, 0.3939], ["O", 0.257, 0.0527, 0.2715], ["O", 0.4672, 0.0135, 0.6649], ["Hf", 0.0042, 0.4522, 0.4258], ["O", 0.4012, 0.9815, 0.4637], ["O", 0.0339, 0.1584, 0.7843], ["O", 0.5289, 0.6693, 0.7796], ["Mg", 0.9827, 0.62, 0.2762], ["O", 0.6981, 0.4169, 0.6484], ["O", 0.1704, 0.7257, 0.2549], ["O", 0.8073, 0.4532, 0.5392], ["O", 0.3145, 0.7191, 0.4287], ["O", 0.8019, 0.9113, 0.8108], ["O", 0.6787, 0.5624, 0.494], ["Mg", 0.571, 0.0297, 0.3189], ["O", 0.3102, 0.5066, 0.5671], ["O", 0.5939, 0.2755, 0.838], ["Hf", 0.7526, 0.3171, 0.3307], ["O", 0.8889, 0.5064, 0.8552], ["O", 0.1652, 0.4342, 0.4103], ["O", 0.175, 0.8211, 0.5403], ["Mg", 0.4298, 0.1321, 0.4114], ["O", 0.931, 0.959, 0.5652], ["Hf", 0.1992, 0.8218, 0.4523], ["Hf", 0.6606, 0.6963, 0.4496], ["O", 0.1653, 0.2745, 0.6793], ["Mg", 0.9922, 0.2814, 0.726], ["O", 0.3077, 0.5851, 0.8377], ["O", 0.2712, 0.7554, 0.7553], ["O", 0.966, 0.6018, 0.7139], ["O", 0.6184, 0.6574, 0.5934], ["Hf", 0.2076, 0.1701, 0.7378], ["O", 0.5997, 0.9485, 0.3875], ["Mg", 0.5007, 0.304, 0.7692], ["O", 0.1528, 0.4788, 0.7282], ["Hf", 0.6894, 0.5275, 0.5811], ["O", 0.4373, 0.5353, 0.6826], ["O", 0.6509, 0.6935, 0.2757], ["O", 0.3012, 0.3519, 0.4677], ["O", 0.861, 0.2623, 0.3941], ["O", 0.4322, 0.8918, 0.2722], ["O", 0.0609, 0.5811, 0.351], ["O", 0.266, 0.1336, 0.3868], ["O", 0.889, 0.091, 0.683], ["O", 0.037, 0.9958, 0.8814], ["O", 0.8303, 0.9752, 0.3482], ["O", 0.3824, 0.2225, 0.695], ["Hf", 0.7066, 0.0791, 0.6632], ["O", 0.7833, 0.7112, 0.3873], ["Hf", 0.8904, 0.3525, 0.5817], ["Hf", 0.8062, 0.0693, 0.416], ["O", 0.5478, 0.192, 0.3413], ["O", 0.5254, 0.4095, 0.2715], ["Mg", 0.366, 0.9585, 0.7387], ["O", 0.5275, 0.2548, 0.4751], ["O", 0.2615, 0.8727, 0.3652], ["O", 0.8498, 0.3206, 0.7833], ["O", 0.9851, 0.8207, 0.7732], ["O", 0.882, 0.6926, 0.6059], ["Mg", 0.893, 0.1099, 0.284], ["O", 0.618, 0.5664, 0.8808], ["Hf", 0.6587, 0.1536, 0.8083], ["Mg", 0.1564, 0.3456, 0.523], ["O", 0.4645, 0.9671, 0.8138], ["O", 0.612, 0.2256, 0.7259], ["Mg", 0.7002, 0.4731, 0.8451], ["Hf", 0.3357, 0.5113, 0.7565], ["Hf", 0.9787, 0.7786, 0.6865], ["Mg", 0.3766, 0.261, 0.5214], ["O", 0.3549, 0.6214, 0.2951], ["Mg", 0.155, 0.9566, 0.3428], ["Mg", 0.3365, 0.3829, 0.6257], ["O", 0.7673, 0.1097, 0.8646], ["O", 0.0668, 0.2277, 0.3181], ["Hf", 0.3259, 0.8975, 0.6], ["Hf", 0.5207, 0.2193, 0.6405], ["O", 0.2567, 0.039, 0.7828], ["Mg", 0.2832, 0.9173, 0.2383], ["O", 0.7519, 0.1581, 0.2902], ["Hf", 0.4551, 0.6876, 0.5849], ["H", 0.6163, 0.4412, 0.2581], ["H", 0.4564, 0.8339, 0.2514], ["H", 0.1383, 0.2967, 0.295], ["H", 0.0197, 0.9965, 0.2393], ["H", 0.8933, 0.4339, 0.8309], ["H", 0.6278, 0.5615, 0.9219], ["H", 0.9778, 0.5858, 0.858], ["H", 0.5705, 0.8855, 0.8999]]}, "structure_after_r2scan": {"lattice_angstrom": [[11.424, 0.0, 0.0], [-5.712, 9.894, 0.0], [0.0, 0.0, 23.165]], "sites_fractional": [["W", 0.1499, 0.6228, 0.0672], ["Se", 0.8148, 0.2893, 0.9946], ["Se", 0.8169, 0.2903, 0.1406], ["W", 0.3171, 0.9559, 0.0674], ["Se", 0.9828, 0.6221, 0.9952], ["Se", 0.9826, 0.6226, 0.1392], ["W", 0.15, 0.1231, 0.0668], ["Se", 0.8165, 0.7897, 0.9948], ["Se", 0.8155, 0.7879, 0.1392], ["W", 0.3148, 0.4544, 0.0675], ["Se", 0.982, 0.1242, 0.995], ["Se", 0.9831, 0.1255, 0.1382], ["W", 0.4839, 0.7896, 0.0676], ["Se", 0.1495, 0.4566, 0.9947], ["Se", 0.1489, 0.4563, 0.1397], ["W", 0.4818, 0.2884, 0.068], ["Se", 0.1513, 0.956, 0.9954], ["Se", 0.1482, 0.955, 0.1388], ["W", 0.6497, 0.6219, 0.0671], ["Se", 0.3165, 0.289, 0.9949], ["Se", 0.315, 0.2884, 0.1401], ["W", 0.8164, 0.9556, 0.0674], ["Se", 0.4811, 0.6218, 0.9959], ["Se", 0.483, 0.6213, 0.1396], ["W", 0.6507, 0.124, 0.0681], ["Se", 0.3176, 0.7896, 0.9951], ["Se", 0.3168, 0.7881, 0.1388], ["W", 0.8165, 0.455, 0.0676], ["Se", 0.4836, 0.1227, 0.9955], ["Se", 0.4832, 0.1228, 0.1404], ["W", 0.9824, 0.789, 0.0668], ["Se", 0.6494, 0.4527, 0.9962], ["Se", 0.6503, 0.4562, 0.1396], ["W", 0.9818, 0.2914, 0.0668], ["Se", 0.65, 0.9573, 0.9964], ["Se", 0.6508, 0.9563, 0.1402], ["O", 0.4501, 0.8675, 0.5482], ["Mg", 0.4964, 0.6339, 0.8607], ["O", 0.9978, 0.379, 0.5104], ["O", 0.3323, 0.3611, 0.3317], ["Mg", 0.93, 0.6664, 0.3935], ["Mg", 0.7029, 0.4157, 0.4643], ["O", 0.0342, 0.6294, 0.4601], ["O", 0.0176, 0.1363, 0.4438], ["O", 0.8624, 0.3062, 0.6721], ["O", 0.7973, 0.7836, 0.6941], ["O", 0.683, 0.0577, 0.4858], ["O", 0.4917, 0.3662, 0.5887], ["Mg", 0.9902, 0.9654, 0.4811], ["O", 0.9006, 0.1777, 0.5842], ["O", 0.6706, 0.9143, 0.6128], ["O", 0.5227, 0.8155, 0.8715], ["O", 0.1684, 0.8261, 0.6617], ["O", 0.6642, 0.0282, 0.7425], ["Hf", 0.033, 0.123, 0.6193], ["Mg", 0.6249, 0.6237, 0.7181], ["O", 0.9787, 0.7651, 0.3131], ["O", 0.7906, 0.9008, 0.4695], ["O", 0.0365, 0.5372, 0.61], ["Hf", 0.8314, 0.8125, 0.3084], ["Mg", 0.7829, 0.818, 0.6131], ["Mg", 0.3838, 0.2247, 0.3028], ["Hf", 0.4998, 0.8748, 0.4584], ["Hf", 0.2544, 0.6916, 0.3292], ["O", 0.3416, 0.3559, 0.7799], ["Hf", 0.1122, 0.9142, 0.8348], ["O", 0.8142, 0.4456, 0.2704], ["Mg", 0.897, 0.9555, 0.7371], ["O", 0.0674, 0.0065, 0.6836], ["Mg", 0.5554, 0.1188, 0.5211], ["Hf", 0.9154, 0.0708, 0.8526], ["O", 0.1947, 0.2304, 0.5687], ["O", 0.0631, 0.8745, 0.4306], ["O", 0.6715, 0.492, 0.7585], ["Hf", 0.3245, 0.7761, 0.8347], ["O", 0.9496, 0.973, 0.2496], ["O", 0.3951, 0.0982, 0.5719], ["O", 0.3249, 0.7234, 0.6354], ["Hf", 0.2007, 0.2628, 0.3967], ["Mg", 0.0003, 0.6446, 0.5495], ["Mg", 0.3574, 0.5522, 0.4561], ["O", 0.6694, 0.1898, 0.5945], ["O", 0.1682, 0.7871, 0.8663], ["Mg", 0.6187, 0.8712, 0.7904], ["O", 0.5212, 0.7203, 0.4952], ["Mg", 0.7799, 0.007, 0.5419], ["O", 0.8163, 0.4561, 0.3978], ["Hf", 0.7921, 0.4163, 0.7217], ["Hf", 0.4836, 0.5489, 0.3132], ["Hf", 0.1509, 0.6316, 0.6813], ["O", 0.5075, 0.6008, 0.3966], ["O", 0.246, 0.0482, 0.2727], ["O", 0.4603, 0.016, 0.6639], ["Hf", 0.0038, 0.4449, 0.4277], ["O", 0.402, 0.9817, 0.4595], ["O", 0.036, 0.1615, 0.7853], ["O", 0.529, 0.6739, 0.7752], ["Mg", 0.9855, 0.6084, 0.2774], ["O", 0.7016, 0.4163, 0.6461], ["O", 0.1726, 0.7099, 0.2557], ["O", 0.8085, 0.4557, 0.5378], ["O", 0.3187, 0.719, 0.427], ["O", 0.8002, 0.9144, 0.81], ["O", 0.684, 0.5673, 0.493], ["Mg", 0.5813, 0.0247, 0.3175], ["O", 0.319, 0.5202, 0.5552], ["O", 0.5936, 0.2817, 0.8377], ["Hf", 0.757, 0.3122, 0.3299], ["O", 0.8885, 0.5161, 0.8547], ["O", 0.1716, 0.431, 0.4238], ["O", 0.1737, 0.8216, 0.5385], ["Mg", 0.4399, 0.139, 0.4109], ["O", 0.9329, 0.9608, 0.5664], ["Hf", 0.202, 0.8201, 0.451], ["Hf", 0.668, 0.7015, 0.4484], ["O", 0.1635, 0.2805, 0.6781], ["Mg", 0.9893, 0.2842, 0.7279], ["O", 0.3106, 0.5913, 0.8355], ["O", 0.2744, 0.7604, 0.7534], ["O", 0.9635, 0.6048, 0.7138], ["O", 0.618, 0.6551, 0.5946], ["Hf", 0.2081, 0.1766, 0.7359], ["O", 0.609, 0.9425, 0.3862], ["Mg", 0.4984, 0.3072, 0.7687], ["O", 0.1482, 0.4825, 0.7279], ["Hf", 0.6886, 0.5274, 0.58], ["O", 0.4283, 0.5466, 0.6765], ["O", 0.6571, 0.6951, 0.2748], ["O", 0.3162, 0.3463, 0.4671], ["O", 0.8622, 0.2585, 0.3951], ["O", 0.434, 0.8869, 0.2743], ["O", 0.0638, 0.5556, 0.3493], ["O", 0.2723, 0.1323, 0.3869], ["O", 0.8896, 0.0903, 0.6865], ["O", 0.0289, 0.9944, 0.8831], ["O", 0.8438, 0.9758, 0.3482], ["O", 0.3807, 0.2253, 0.6938], ["Hf", 0.7142, 0.0815, 0.6603], ["O", 0.7853, 0.7109, 0.3851], ["Hf", 0.8836, 0.3519, 0.5828], ["Hf", 0.8143, 0.0669, 0.4158], ["O", 0.5531, 0.1854, 0.3401], ["O", 0.5327, 0.4064, 0.2742], ["Mg", 0.3645, 0.9648, 0.7383], ["O", 0.535, 0.2549, 0.4756], ["O", 0.2481, 0.857, 0.3609], ["O", 0.8481, 0.324, 0.7837], ["O", 0.9884, 0.8312, 0.7725], ["O", 0.8812, 0.6933, 0.6053], ["Mg", 0.9072, 0.1119, 0.2846], ["O", 0.6285, 0.5834, 0.8806], ["Hf", 0.6566, 0.1575, 0.8083], ["Mg", 0.1577, 0.3462, 0.5141], ["O", 0.4629, 0.9739, 0.8134], ["O", 0.6077, 0.2302, 0.7262], ["Mg", 0.6984, 0.4793, 0.8441], ["Hf", 0.3336, 0.5178, 0.7536], ["Hf", 0.9785, 0.7809, 0.6857], ["Mg", 0.3804, 0.255, 0.5222], ["O", 0.3631, 0.617, 0.2943], ["Mg", 0.1507, 0.9548, 0.3468], ["Mg", 0.3317, 0.3897, 0.6205], ["O", 0.7611, 0.1076, 0.865], ["O", 0.0728, 0.2413, 0.3215], ["Hf", 0.3237, 0.8994, 0.5989], ["Hf", 0.5189, 0.2204, 0.6402], ["O", 0.2561, 0.048, 0.7836], ["Mg", 0.2741, 0.9046, 0.2526], ["O", 0.7618, 0.1552, 0.2896], ["Hf", 0.4601, 0.6967, 0.5854], ["H", 0.6237, 0.4352, 0.261], ["H", 0.4523, 0.8263, 0.252], ["H", 0.1444, 0.3108, 0.2986], ["H", 0.0461, 0.0038, 0.2465], ["H", 0.8947, 0.444, 0.8314], ["H", 0.6706, 0.6189, 0.9173], ["H", 0.9773, 0.5965, 0.8572], ["H", 0.5788, 0.8998, 0.8916]]}, "definitions": "The barrier for holes is the channel's valence edge less the insulator's, and that for electrons is the insulator's conduction edge less the channel's. By our own rule, the glass's valence edge passes over one filled level for every 20 anions, which in oxides usually puts it 0.2 to 0.7 eV under the highest, and with nitrogen can put it further. Its conduction edge passes over up to as many empty levels that are spread over fewer than ten atoms.", "run_times": ["r²SCAN and HSE06 on the channel in our DFT code, 2 runs (3 to 12 atoms): 24 to 45 s each on 16 vCPUs (AMD EPYC, Intel Xeon).", "melt, quench and vibrations of the glass with PET-MAD, 6 runs (110 atoms): 1,648 to 2,528 s each on 4 vCPUs (AMD EPYC).", "r²SCAN relaxation of the glass in our DFT code, 6 runs (110 atoms): 123 to 495 s each on 16 vCPUs (AMD EPYC, Intel Xeon).", "levels of the glass in our DFT code, once with HSE06 and twice with dielectric-dependent PBE0, 6 runs (110 atoms): 381 to 506 s each on 16 vCPUs (AMD EPYC).", "melt and quench of the film with PET-MAD, 16 runs (142 atoms): 811 to 3,202 s each on 4 vCPUs (AMD EPYC, Intel Xeon).", "relaxation of the sheet on the film with PET-MAD and D3, 16 runs (178 atoms): 383 to 1,352 s each on 4 vCPUs (AMD EPYC).", "r²SCAN+rVV10 relaxation of the stack in our DFT code, 16 runs (178 atoms): 99 to 812 s each on 16 vCPUs (AMD EPYC, Intel Xeon)."]}